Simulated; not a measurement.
{"formula": "Mg2Pt", "space_group": "I4/mcm", "property": "dilute substitutional solute", "of": {"solute": "Al"}, "method": {"name": "r²SCAN supercell, relaxed in a fixed cell and corrected for its strain", "program": "dft", "known_error": "In pure non-magnetic metals, plain r²SCAN missed 22 measured heats of solution by 0.13 eV on average and up to 0.5, 32 changes of volume by 0.6 Å³ and up to 3.8, with transition metals' the worst, and 18 bindings with a vacancy by 0.07 eV and up to 0.2, and all three heats at saturation were 0.3 to 0.7 eV too high; no compound was checked."}, "notes": ["One atom of Al took the place of one of Mg or Pt in a supercell of 48 atoms that repeats every 10.6 Å, and the atoms were relaxed in the fixed cell. Each of two unlike sites was calculated.", "The values leave out spin–orbit coupling."], "structure": {"cell": {"a": 6.314, "c": 5.643}, "sites": [["Mg", "8h", 0.1829, 0.6829, 0], ["Pt", "4a", 0, 0, 0.25]], "relaxed_in": "r²SCAN", "starting_structure": "a calculated one from the Materials Project"}, "values": {"replaces": "Mg", "heat_of_solution_from_its_element_eV": -0.46, "chemical_potential_of_the_replaced_atom_for_that_heat_from_its_element_eV": -0.34, "heat_of_solution_at_saturation_eV": 0.56, "change_of_volume_Å3_per_solute_atom": -4.5}, "ground_state": {"method": "r²SCAN", "program": "dft", "energy_above_hull_meV_per_atom": 0, "magnetic_order": "none"}, "notes_on_the_results": {"notes": ["Its heat of solution on Mg is −0.46 eV, counted from fcc Al (space group Fm-3m), so dissolving it gives off heat. That is for the growth of the host that favours the solute most, with a chemical potential, counted from the element at 0 K, of −0.34 eV for Mg, in equilibrium with solid Mg₃Pt₂ from our own calculations. The heat would be 0.56 eV on Pt, in the growth that favours each. So those differences needn't be site preferences. The Al prefers the site of Mg to that of Pt by 1.18 eV where the host is grown poorest in Mg, and the site of Mg to that of Pt by 0.95 eV where it is poorest in Pt. At saturation the heat on Mg is 0.56 eV, with chemical potentials, counted from the elements at 0 K, of −0.94 eV for Al and −0.26 eV for Mg, in equilibrium with solid Mg₃Pt₂Al. The higher the heat at saturation, the less dissolves.", "With the Al on Mg, relaxing moves the nearest atoms: 4 Pt by 0.08 Å inwards; 2 Mg by 0.04 Å outwards. The Al ends 0.19 Å off the site, and as nearest neighbours has 4 Pt at 2.59 Å and 2 Mg at 3.04 Å. By the cell's stress and the host's bulk modulus, each atom of Al would shrink the crystal by 4.5 Å³, or 24% of a mean atom's volume. This state has no moments, and no run started with one on the solute.", "On Pt the Al would change the volume by +3.4 Å³, and has 2 Pt at 2.60 Å and 8 Mg at 2.82 Å.", "No site between the atoms was calculated. Each cell was relaxed again after the Al had been pushed 0.3 Å off its place, so that no symmetry could hold it. That gained no more than 0.02 eV. A lower form may still have been missed. Zero-point motion and the entropy of vibrations are left out."]}, "run_times": {"this_property": ["Choice of a supercell: 3 s on 16 vCPUs (AMD EPYC).", "r²SCAN single point, 3 runs (6 atoms, 1,536 k-points): 15 to 17 s each on 4 vCPUs (Intel Xeon), summing to 48 s.", "r²SCAN single point, 4 runs (48 atoms): from 82 s (3×3×3 k-mesh, spin-polarised) to 3.6 min (192 k-points) on 16 vCPUs (Intel Xeon), summing to 8.0 min.", "r²SCAN relaxation in a fixed cell, 6 runs (48 atoms, 3×3×3 k-mesh): from 36 s (4 steps) to 2.9 min (5 steps) on 16 vCPUs (Intel Xeon), summing to 8.2 min.", "Together these used 4.4 vCPU-hours.", "Its runs, timed or not, include those on the perfect crystal, but not any shared ones behind its elements' energies and its competing phases."]}}